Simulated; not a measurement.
{"formula": "K2InVCl6", "space_group": "P-1", "property": "band gap", "method": {"name": "HSE06, without phonons or spin–orbit coupling", "program": "dft", "known_error": "In our tests on 44 magnetic insulators of 3d metals, HSE06 missed the measured gap, mostly an edge of absorption, by 0.7 eV on average, and was usually too wide."}, "notes": ["Whether the gap is direct is judged in the zone of the magnetic cell, which is twice as large as the crystal's primitive cell and folds its bands.", "HSE06 can hold up moments and open a false gap in a compound that is really a metal, as many with one d electron or a mixed valence are.", "HSE06 with spin–orbit coupling isn't set up here for magnets.", "Spin–orbit coupling, which is left out, may change this gap.", "The remaining notes are on the crystal's structure and ground state.", "r²SCAN+U+rVV10 can choose the wrong magnetic order, or give one to a crystal that really has none.", "With a U, an order of the d orbitals can distort a crystal far more than it really does."], "structure": {"cell": {"a": 6.776, "b": 7.091, "c": 7.508, "alpha": 93.6, "beta": 116.08, "gamma": 115.76}, "sites": [["K", "2i", 0.4639, 0.224, 0.7266], ["In", "1a", 0, 0, 0], ["V", "1g", 0, 0.5, 0.5], ["Cl", "2i", 0.072, 0.7942, 0.3408], ["Cl", "2i", 0.1725, 0.3682, 0.3478], ["Cl", "2i", 0.4183, 0.7354, 0.8075]], "relaxed_in": "r²SCAN+U+rVV10 (U = 1 eV on V)", "starting_structure": "a calculated one from the Alexandria database"}, "values": {"band_gap_eV": 1.71, "gap_type": "indirect, but nearly direct", "least_direct_gap_eV": 1.73, "band_gap_with_spin_orbit_eV": null, "sizes_of_the_largest_moments_within_atomic_spheres_μB": {"V": 1.76}}, "ground_state": {"method": "r²SCAN+U+rVV10", "program": "dft", "energy_above_hull_meV_per_atom": 113, "band_gap_eV": 0.79, "magnetic_order": "antiferromagnetic"}, "notes_on_the_results": {"notes": ["The remaining notes are on the crystal's structure and ground state.", "The crystal's relaxation began in space group R-3 with 10 atoms in the primitive cell, and didn't keep that symmetry."]}, "run_times": {"this_property": ["HSE06 single point with band energies (20 atoms, 18 k-points, bands at 7 k-points, spin-polarised): 2.1 min on 32 vCPUs (Intel Xeon)."]}}